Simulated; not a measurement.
{"subject": "InGaZnO₄ with Al on 4% of the In sites (4.9×10²⁰ cm⁻³)", "series": ["Dopants on 4% of the In sites of InGaZnO₄ (4.9×10²⁰ cm⁻³)", "Al on In in InGaZnO₄"], "host": {"name": "InGaZnO₄", "space_group": "R3m", "conventional_vectors_ang": {"a": [-1.655, 2.867, 0.0], "b": [3.311, 0.0, 0.0], "c": [0.0, 0.0, -25.765]}, "about": "Its lattice was relaxed beforehand in our DFT code, with r²SCAN. It's a crystal with its Ga and Zn in separate layers. Real IGZO has those mixed, and in transistors is mostly amorphous.", "conduction_edge_at": "Γ", "valence_edge_at": "0.33 of the way from Γ to Z"}, "cell": {"about": "One neutral dopant in a periodic cell with the undoped lattice, so the dopants form an ordered array, all of them substitutional, with no pairs, clusters or compensating defects. It doesn't show whether so much can be dissolved, or how much of it would be active in a real sample. In particular, one neutral dopant can't form a negative DX centre by taking another's electron.", "formula": "Zn25In24Ga25O100Al", "nearest_dopants_apart_ang": 12.8, "vectors_ang": [[0.0, -9.557, -8.588], [8.277, -4.779, 8.588], [-8.277, -4.779, 8.588]]}, "structure": {"method": "r²SCAN in VASP 6.6.1 (our patched build), on a k-mesh of 3×3×3, through Γ, with our own optimiser. PBEsol first relaxed 6 starts with no symmetry in a cell of 63 atoms: the dopant on its site, with its neighbours moved out or in, with a bond broken in either of two ways, and shaken. r²SCAN then relaxed the lowest few there, each with the symmetry that it nearly had, and the best once more with no symmetry and a bond stretched. The lowest, and up to three others that might be lower at this concentration, were then relaxed in this cell. A form with less symmetry is taken only if it's lower by about 0.03 eV. In r²SCAN, a dopant whose valence differs from the replaced atom's began with a moment, and unless one is given lost it, or was lower without it. A hybrid's own relaxation, which wasn't run, might trap a carrier that this leaves free.", "site": "In site, beside 6 O", "point_group": "3m", "keeps_the_site's_symmetry": true, "dopant's_move_ang": 0.01, "bonds_ang": ["O 1.974", "O 1.974", "O 1.974", "O 1.995", "O 1.995", "O 1.995"], "the_replaced_atom's_bonds_ang": ["O 2.185", "O 2.185", "O 2.185", "O 2.191", "O 2.191", "O 2.191"], "atoms_near_the_dopant_ang": ["Al 0.000 0.000 0.000", "O 0.000 -1.699 1.005", "O -1.472 0.850 1.005", "O 1.472 0.850 1.005", "O 1.476 -0.852 -1.038", "O -1.476 -0.852 -1.038", "O 0.000 1.704 -1.038", "O 0.000 0.000 -3.172", "In 3.245 -0.001 -0.003", "In -3.245 -0.001 -0.003", "In -1.624 -2.810 -0.003", "In 1.624 -2.810 -0.003", "In 1.621 2.811 -0.003", "In -1.622 2.811 -0.003", "Zn 0.000 -1.873 2.978", "Zn -1.622 0.936 2.978", "Zn 1.622 0.936 2.978", "Ga 1.632 -0.942 -3.001", "Ga -1.632 -0.942 -3.001", "Ga 0.000 1.885 -3.001", "O 0.000 0.000 3.637", "O 3.287 -1.898 1.056", "O -3.287 -1.898 1.056", "O 0.000 3.796 1.056", "O 0.000 -3.809 -1.051", "O 3.298 1.904 -1.051", "O -3.299 1.904 -1.051"]}, "lattice_strain": {"method": "r²SCAN in VASP 6.6.1 (our patched build): the doped cell's stress, less the undoped cell's and corrected for the plane waves' cutoff and the forces left on its atoms, over the host's stiffness. This is the strain that would free the cell, to first order, averaged over the dopant's orientations. It includes the free carriers' own effect. The bands below are at the undoped lattice, and the gap's further change is the undoped host's under this strain, in r²SCAN.", "known_error": "Against measured lattices, for 17 dopants in Si, Ge, diamond, GaAs, GaSb and two oxides, the median error in the strain over the dopants' density was 0.25 Å³, or 9%, with every sign right, which passed our check. In those oxides, Nb's in SrTiO₃ was 1% too large, and Sn's in In₂O₃ 37% too small. It has no layered host.", "mean_linear_strain_percent": -0.184, "by_axis_percent": {"across c": -0.25, "along c": -0.052}, "linear_strain_over_the_dopants'_density_ang3": -3.75, "gap's_further_change_eV": 0.018}, "bands": {"method": "Each method is a self-consistent run in VASP 6.6.1 (our patched build) on the structure above, with a Gaussian smearing of 0.08 eV and no spin–orbit coupling. Our own script unfolds its orbitals by projecting them on the host's Bloch states. A doped cell's band edge is where most of the weight of the host's edge state has gone, so the dopant's own states may lie in the gap beyond it. Where the dopant splits degenerate states, an edge or valley is the mean of those that fold onto one k-point of the cell. Changes are from the same cell with no dopant, and an edge's own shift is against the mean potential at the cores of the host's atoms beyond the dopant's neighbours. A share on an atom is that of the weight within all the atoms' spheres. Carriers count as free where over half of their orbital (or 35%, if that gives a whole number of them) lies on the host's few states nearest the edge, or nearly all on its nearest dozen, and the edge itself holds some. Two filled orbitals that share one such state evenly count as one. The plane waves reach 430 eV, with the PAW files Al_GW, Ga_d_GW, In_d_GW, O_GW and Zn_GW. The array folds host states near the conduction edge onto each other, and the dopant's self-consistent potential mixes them. The scattering potential is the root-mean-square matrix element between those that first become nearly level, about 0.80 eV from the edge and 0.50 Å⁻¹ apart, times the cell's volume. Where a second band is nearly level at the same wavevector, the mean includes the element with it too, which may be zero by symmetry. In the Born approximation the rate of scattering between them goes as its square. It isn't a mobility, and says nothing of scattering between other states. It's left out where the dopant mixes them strongly with further levels.", "known_error": "For 11 isovalent dopants in tetrahedral hosts and In₂O₃, HSE06's change of gap, with the lattice free, always had the measured sign, and a median error of 0.02 eV, or 18% (15 to 34% in the meta-GGAs). It missed our check on the differences between one host's dopants. In our tests on F in ZnO and Al in Si, a cutoff of 620 eV with finer grids moved the meta-GGAs' change of gap, Fermi level and mass by at most 1%. For Al in 54 atoms of Si, a finer k-mesh moved HSE06's by 3%, 1% and under 1%. The array's shape matters. For 147 dopants in two shapes of cell, scaled to one concentration, r²SCAN's change of gap differed by a median of 0.012 eV (28% of it), and for one in ten by over 0.04 eV, or more than its own size. ", "r²SCAN, a meta-GGA": {"k_mesh": "3×3×3, through Γ", "spin": "It was run without spin.", "outcome": "It gives no free carriers.", "undoped_gap_eV": 1.749, "gap_change_eV": 0.004, "conduction_edge": {"shift_eV": 0.006, "weight_kept_percent": 100, "on_the_dopant_percent": 0.4}, "valence_edge": {"shift_eV": 0.001, "weight_kept_percent": 99, "on_the_dopant_percent": 0.0}, "gap_between_the_cell's_filled_and_empty_bands_at_the_k_points_run_eV": 1.752, "conduction_band_at_the_level_that_one_electron_for_each_dopant_would_reach": {"slope_over_the_undoped_band's": 0.99, "with_only_the_seven_nearest_put_down_to_the_array": 0.99, "with_the_array's_own_slowing": 0.99, "weight_kept_percent": 99, "on_the_dopant_percent": 0.3, "on_the_replaced_atom_when_undoped_percent": 1.2}, "scattering_potential_for_electrons_eV_ang3": 32.0}, "TASK, a meta-GGA made for band gaps": {"k_mesh": "3×3×3, through Γ", "spin": "It was run without spin.", "outcome": "It gives no free carriers.", "undoped_gap_eV": 2.669, "gap_change_eV": 0.006, "conduction_edge": {"shift_eV": 0.004, "weight_kept_percent": 100, "on_the_dopant_percent": 0.3}, "valence_edge": {"shift_eV": -0.002, "weight_kept_percent": 99, "on_the_dopant_percent": 0.0}, "gap_between_the_cell's_filled_and_empty_bands_at_the_k_points_run_eV": 2.674, "conduction_band_at_the_level_that_one_electron_for_each_dopant_would_reach": {"slope_over_the_undoped_band's": 1.0, "with_only_the_seven_nearest_put_down_to_the_array": 1.0, "with_the_array's_own_slowing": 0.99, "weight_kept_percent": 99, "on_the_dopant_percent": 0.2, "on_the_replaced_atom_when_undoped_percent": 1.1}, "scattering_potential_for_electrons_eV_ang3": 38.0}, "LAK, a meta-GGA made for gaps and bonding": {"k_mesh": "3×3×3, through Γ", "spin": "It was run without spin.", "outcome": "It gives no free carriers.", "undoped_gap_eV": 1.98, "gap_change_eV": 0.002, "conduction_edge": {"shift_eV": 0.003, "weight_kept_percent": 100, "on_the_dopant_percent": 0.4}, "valence_edge": {"shift_eV": 0.001, "weight_kept_percent": 99, "on_the_dopant_percent": 0.0}, "gap_between_the_cell's_filled_and_empty_bands_at_the_k_points_run_eV": 1.98, "conduction_band_at_the_level_that_one_electron_for_each_dopant_would_reach": {"slope_over_the_undoped_band's": 1.0, "with_only_the_seven_nearest_put_down_to_the_array": 0.99, "with_the_array's_own_slowing": 0.99, "weight_kept_percent": 99, "on_the_dopant_percent": 0.3, "on_the_replaced_atom_when_undoped_percent": 1.1}, "scattering_potential_for_electrons_eV_ang3": 32.0}, "no_result": {"HSE06": "It wasn't run in this cell."}, "agreement": "The methods agree on the number of free carriers. At the undoped lattice the gap changes by no more than 0.01 eV in r²SCAN, TASK and LAK."}, "run_times": ["PBEsol relaxation of a doped cell in VASP, 6 runs (63 atoms): 206 to 616 s each on 8 vCPUs (AMD EPYC, Intel Xeon).", "r²SCAN relaxation of a doped cell in VASP, 5 runs (63 to 175 atoms): 1,663 to 12,907 s each on 32 vCPUs (AMD EPYC, Intel Xeon).", "r²SCAN bands of the doped cell in VASP (175 atoms): 4,278 s on 32 vCPUs (Intel Xeon).", "r²SCAN bands of the undoped cell in VASP (175 atoms): 2,347 s on 32 vCPUs (AMD EPYC).", "TASK bands of the doped cell in VASP (175 atoms): 9,449 s on 32 vCPUs (Intel Xeon).", "TASK bands of the undoped cell in VASP (175 atoms): 14,621 s on 32 vCPUs (AMD EPYC).", "LAK bands of the doped cell in VASP (175 atoms): 6,619 s on 32 vCPUs (AMD EPYC).", "LAK bands of the undoped cell in VASP (175 atoms): 4,769 s on 32 vCPUs (AMD EPYC).", "r²SCAN stress of the doped cell in VASP (175 atoms): 7,342 s on 32 vCPUs (AMD EPYC).", "r²SCAN stress of the undoped cell in VASP (175 atoms): 6,287 s on 32 vCPUs (AMD EPYC)."]}